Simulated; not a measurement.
{"formula": "Au2Se", "space_group": "P4/nmm", "property": "electric field gradients and quadrupole couplings", "method": {"name": "r²SCAN+rVV10", "program": "dft", "known_error": "These runs use's own PAW data, which differ from the ground state's."}, "notes": ["The gradients are for atoms at rest. Vzz is the tensor's principal value of largest size. A coupling is the size of eQVzz/h, for the isotope's tabulated quadrupole moment Q (Stone, IAEA, INDC(NDS)-0833, 2021).", "Spin–orbit coupling is left out, which can move the gradients at and beside Au. In our tests it moved some heavy elements' by next to nothing, and Bi's in Bi₂Se₃ by over half."], "caution": "Some of these results are doubtful; see the notes after them.", "structure": {"origin_choice": 2, "cell": {"a": 5.706, "c": 4.421}, "sites": [["Au", "4d", 0, 0, 0], ["Se", "2c", 0.25, 0.25, 0.343]], "relaxed_in": "r²SCAN+rVV10", "starting_structure": "a calculated one from the Open Quantum Materials Database"}, "values": {"sites": {"Au": {"Vzz_1e21_V_per_m2": -27.1, "asymmetry": 0.84, "Vzz_axis": "towards a neighbouring Se", "isotope": "197Au", "quadrupole_coupling_size_MHz": 359, "highest_NQR_line_MHz": 199}, "Se": {"Vzz_1e21_V_per_m2": 6.05, "asymmetry": 0.0}}}, "ground_state": {"method": "r²SCAN+rVV10", "program": "dft", "energy_above_hull_meV_per_atom": 106, "magnetic_order": "none"}, "notes_on_the_results": {"notes": ["By Löwdin's projections in the DFT code, Au's d orbitals hold 9.74 electrons, and dxy + dx²−y² − (dxz + dyz)/2 − dz² is +0.15, with z along the axis of Vzz. These counts move charge from anions to cations, so they compare only between sites with like neighbours, and to about 0.03 electron. A positive imbalance makes Vzz more positive, but uneven p orbitals, which aren't counted, often outweigh it.", "The gradient at Au is less sure than the known error says. Those of linear gold(I) were 11 to 38% too small, and those of square-planar gold(III) up to 1.9 mm/s off, most of all where the measured one is near zero.", "At Se, a coarser mesh of k-points may change the gradient by up to a quarter, or by 0.04 × 10²¹ V/m² where it is small.", "Where the asymmetry is near 1, Vzz's sign and axis say little.", "The remaining notes are on the crystal's structure and ground state.", "The crystal's relaxation began in space group P2_1/m with 6 atoms in the primitive cell, and ended within 0.03 Å of the higher symmetry of space group P4/nmm.", "The ground state's bands, in r²SCAN+rVV10, touch or overlap only slightly, and that functional can close a real gap."]}, "run_times": {"this_property": ["r²SCAN+rVV10 single point with electric field gradients (6 atoms, 2,600 k-points): 36 s on 16 vCPUs (Intel Xeon).", "r²SCAN+rVV10 single point with electric field gradients on a coarser k-mesh as a check (6 atoms, 1,296 k-points): 2.6 min on 4 vCPUs (Intel Xeon).", "r²SCAN+rVV10 single point (6 atoms, 576 k-points): 12 s on 16 vCPUs (AMD EPYC).", "Together these used 23 vCPU-minutes."]}}